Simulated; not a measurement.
{"formula": "ScTiTaO6", "space_group": "P4_2nm", "property": "electric field gradients and quadrupole couplings", "method": {"name": "r²SCAN", "program": "dft", "known_error": "In our tests on 74 crystals, 83 quadrupole couplings of various elements lay typically 10% from the measured ones, and within 25% four times in five, though small ones can be far off."}, "notes": ["The gradients are for atoms at rest. Vzz is the tensor's principal value of largest size. A coupling is the size of eQVzz/h, for the isotope's tabulated quadrupole moment Q (Stone, IAEA, INDC(NDS)-0833, 2021). A site's number counts its element's sites in the structure's order.", "Spin–orbit coupling is left out, which can move the gradients at and beside Ta. In our tests it moved some heavy elements' by next to nothing, and Bi's in Bi₂Se₃ by over half.", "The remaining notes are on the crystal's structure and ground state.", "The gap in r²SCAN is typically 20 to 30% too narrow, by our tests."], "caution": "Some of these results are doubtful; see the notes after them.", "structure": {"cell": {"a": 4.706, "c": 9.213}, "sites": [["Sc", "2a", 0, 0, 0], ["Ti", "2a", 0, 0, 0.3316], ["Ta", "2a", 0, 0, 0.666], ["O", "4c", 0.1869, 0.1869, 0.4964], ["O", "4c", 0.1999, 0.1999, 0.175], ["O", "4c", 0.2024, 0.2024, 0.8216]], "relaxed_in": "r²SCAN", "starting_structure": "a calculated one from the Alexandria database"}, "values": {"sites": {"Sc": {"Vzz_1e21_V_per_m2": 2.22, "asymmetry": 0.05, "Vzz_axis": "at right angles to c", "isotope": "45Sc", "quadrupole_coupling_size_MHz": 11.8, "highest_NQR_line_MHz": 2.53}, "Ti": {"Vzz_1e21_V_per_m2": -1.84, "asymmetry": 0.0, "isotope": "49Ti", "quadrupole_coupling_size_MHz": 11.0, "highest_NQR_line_MHz": 2.35}, "Ta": {"Vzz_1e21_V_per_m2": -14.4, "asymmetry": 0.39, "isotope": "181Ta", "quadrupole_coupling_size_MHz": 1100, "highest_NQR_line_MHz": 232}, "O1": {"Vzz_1e21_V_per_m2": -1.28, "asymmetry": 0.87, "isotope": "17O", "quadrupole_coupling_size_MHz": 0.79, "highest_NQR_line_MHz": 0.213}, "O2": {"Vzz_1e21_V_per_m2": -2.65, "asymmetry": 0.87, "isotope": "17O", "quadrupole_coupling_size_MHz": 1.64, "highest_NQR_line_MHz": 0.443}, "O3": {"Vzz_1e21_V_per_m2": -2.89, "asymmetry": 0.88, "isotope": "17O", "quadrupole_coupling_size_MHz": 1.79, "highest_NQR_line_MHz": 0.481}}}, "ground_state": {"method": "r²SCAN", "program": "dft", "energy_above_hull_meV_per_atom": 28, "magnetic_order": "none"}, "notes_on_the_results": {"notes": ["Among the atoms of Sc, Vzz lies along 2 different directions.", "Where the asymmetry is near 1, Vzz's sign and axis say little."]}, "run_times": {"this_property": ["r²SCAN single point with electric field gradients (18 atoms, 192 k-points): 18 s on 4 vCPUs (AMD EPYC)."]}}